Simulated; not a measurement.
{"formula": "EuSe", "space_group": "Fm-3m", "property": "relaxed structure and ground state", "method": {"name": "vdW-DF2", "program": "VASP 6.6.1", "in_general": "The crystal is relaxed with density functional theory in VASP, a plane-wave PAW code, using vdW-DF2, a nonlocal van der Waals functional, with spin. DFT starts from a learned potential's guess (PET-MAD or PET-OMat) where that lies near the starting structure, and from the starting structure too where the guess goes far. A few collinear magnetic orders are tried wherever a moment survives, and the relaxation keeps the starting symmetry unless such an order lowers it. All this is at 0 K, for perfectly ordered crystals, without zero-point energy, spin–orbit coupling or a Hubbard U. VASP gives the energies, forces and stresses, and our own optimiser moves the atoms and the cell, with the stress corrected for the finite cutoff.", "caveats": ["The ground state's runs didn't search the filling of the open d or f shell, so a state of lower energy, perhaps with a gap, may have been missed."]}, "caution": "Some of these results are doubtful; see the notes after them.", "structure": {"cell": {"a": 6.293}, "sites": [["Eu", "4a", 0, 0, 0], ["Se", "4b", 0.5, 0.5, 0.5]], "relaxed_in": "vdW-DF2", "starting_structure": "a measured one from the Crystallography Open Database", "before_relaxation": {"space_group": "Fm-3m", "cell": {"a": 6.191}, "sites": [["Eu", "4a", 0, 0, 0], ["Se", "4b", 0.5, 0.5, 0.5]]}}, "values": {"volume_Å3_per_atom": 31.15, "density_g_per_cm3": 6.15, "formation_energy_eV_per_atom": -2.097, "band_gap_eV": 0.0, "magnetic_order": "ferromagnetic", "net_spin_moment_μB_per_formula_unit": 7.0, "largest_atomic_spin_moment_μB": 6.84}, "measured": ["Measured at an unlisted temperature: a = 6.191 Å (Wyckoff, Crystal Structures, volume 1, 1963; COD 9008634). The relaxed volume is 5.0% larger."], "notes_on_the_results": {"notes": ["Relaxed EuSe: space group Fm-3m, 2 atoms in the primitive cell, 31.15 Å³ per atom, 6.15 g/cm³", "Neighbours: Eu has 6 Se at 3.15 Å [EuSe₆ octahedron]. Se has 6 Eu at 3.15 Å.", "Formation energy: −2.097 eV per atom, from bcc Eu (space group Im-3m, antiferromagnetic in vdW-DF2) and trigonal Se (space group P3_121).", "Magnetism: ferromagnetic, with a net moment of 7.00 μB per formula unit (μ₀M = 1.309 T). The pairs that Se bridges at over 140° are Eu–Se–Eu at 6.29 Å (180°). The moments within atomic spheres, whose radii are about 0.4 of each atom's shortest bond and so grow with it, are Eu 6.84, Se −0.04 μB.", "This is the lowest state found from five collinear starts. On the structure relaxed from parallel spins, rougher runs with fewer k-points give the states these energies in meV per Eu, by the share of Eu–Eu pairs that are opposed: parallel, 0; 1/4 at 4.45 Å and half at 6.29 Å, +9.0; 2/3 at 4.45 Å and none at 6.29 Å, +14.4; half at 4.45 Å and all at 6.29 Å, +15.9. With each relaxed and with the full k-points, the best other state of short period lies 14.1 meV per Eu higher. An order that turns over less often, as with two layers up and two down, or unevenly, as with one spin in four, lies closer to parallel spins, at +8.9 meV per Eu with the full k-points, but isn't counted as the best other state. The list leaves out further states, from +17.6 up.", "Band gap (vdW-DF2): none, as the valence and conduction bands overlap, by at least 0.13 eV. The density of states at the Fermi level, averaged over about 0.1 eV, is 0.33 per eV per atom. Its spin polarisation is 91%, in favour of the majority spin. It is on the verge of being a half-metal, and isn't counted as one: the minority spin has a gap of 2.27 eV, with the Fermi level within 0.05 eV of its upper edge. But vdW-DF2 puts europium's filled 4f states too high, which often closes a gap, and makes what is said of the two spins unreliable. The electrons here nearly fill whole bands, so the real crystal may well be a semiconductor."], "on_the_method": {"caveats": ["The density of states at the Fermi level, averaged over about 0.1 eV, is 0.33 per eV per atom. Its spin polarisation is 91%, in favour of the majority spin. It is on the verge of being a half-metal, and isn't counted as one: the minority spin has a gap of 2.27 eV, with the Fermi level within 0.05 eV of its upper edge. But vdW-DF2 puts europium's filled 4f states too high, which often closes a gap, and makes what is said of the two spins unreliable."]}}, "run_times": {"this_calculation": ["VASP, vdW-DF2 single point, 9 runs (spin-polarised): from 20 s (2 atoms, 4×4×4 k-mesh, light settings) to 7.6 min (8 atoms, 432 k-points) on 16 vCPUs, summing to 19 min.", "The learned potential PET-OMat, finite-difference Hessian to precondition DFT's relaxation, 3 runs: from 7 s (4 atoms) to 10 s (2 atoms) on 4 vCPUs (AMD EPYC), summing to 26 s.", "VASP, vdW-DF2 relaxation, 3 runs (spin-polarised): from 44 s (2 atoms, 9×9×9 k-mesh, 2 steps) to 8.2 min (4 atoms, 864 k-points, 3 steps) on 16 vCPUs (AMD EPYC), summing to 12 min.", "VASP, vdW-DF2 single point with band energies (2 atoms, 12×12×12 k-mesh, bands at 77 k-points, spin-polarised): 52 s on 16 vCPUs (AMD EPYC).", "Together these used 8.6 vCPU-hours."]}}